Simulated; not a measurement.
{"formula": "NbB", "space_group": "Cmcm", "property": "Seebeck coefficient against doping and temperature", "of": {"carriers": "electrons"}, "method": {"name": "Boltzmann equation at a constant relaxation time, on r²SCAN's bands with spin–orbit coupling", "program": "The DFT code and BoltzTraP2 26.3.1", "known_error": "In our tests on six undoped semimetals at 300 K, it had the wrong sign in four, and missed the measured coefficients by 9 to 177 μV/K. In later tests with the DFT code on ScAs and WSi₂, whose bands overlap by over 1 eV, it had the right signs, and missed their small coefficients by up to 7 μV/K. Our only test on a doped crystal whose bands overlap by over 0.1 eV in r²SCAN was Cu₃SbSe₄, which is really a semiconductor, and there it missed measured coefficients by up to 340 μV/K."}, "notes": ["Each mass is that of one parabolic band with as many electrons and the same conductivity or Seebeck coefficient. Those are of the electrons alone, and count the undoped crystal's own among them.", "The values without an axis are for grains of all orientations side by side.", "While one sign of carrier conducts, the coefficient depends on how the relaxation time changes with energy, and not on its length. The second set of values has scattering in proportion to the density of states, which in doped crystals missed measurements by more, nearly always falling short, and sometimes had the wrong sign. Among undoped semimetals it had the measured sign in CoSi, NbP, NbAs, TaAs and ScAs, but on r²SCAN's bands not in Fe₂VAl.", "Doping only moves the Fermi level in the static crystal's bands, which is crude at 10²¹ per cm³. Phonon drag and polarons are left out, and whether the crystal can be so doped or so heated isn't calculated."], "caution": "Some of these results are doubtful; see the notes after them.", "values": {"seebeck_coefficient_microvolt_per_K": null}, "structure": {"cell": {"a": 3.299, "b": 8.744, "c": 3.166}, "sites": [["Nb", "4c", 0, 0.1453, 0.25], ["B", "4c", 0, 0.4417, 0.25]], "relaxed_in": "r²SCAN", "starting_structure": "a measured one from the Crystallography Open Database"}, "ground_state": {"method": "r²SCAN", "program": "dft", "energy_above_hull_meV_per_atom": 0, "magnetic_order": "none"}, "notes_on_the_results": {"notes": ["The interpolation misses further points by about 16 meV, which is more than our check allows. So the figures are only a guide, and aren't counted as this crystal's values.", "The undoped crystal's own electrons and holes change the coefficient by 10 μV/K or more up to 10²¹ per cm³ at 300 K, up to 10²¹ at 600 K and up to 10²¹ at 900 K, and the second set's often at heavier doping and lower temperature too. Those values hang on the overlap, and on giving electrons and holes the same relaxation time. r²SCAN can close a real gap. HSE06 gives these bands no gap.", "The bands have an overlap of 2.00 eV, against an overlap of 1.90 eV without spin–orbit coupling. A narrow gap or an overlap can change much with the method, and these results with it.", "Within 0.3 eV of their bottom, the conduction bands have minima at a point near k = (0.12, 1, 0.45) (4 valleys). Here k is in the reciprocal axes of the conventional cell. Valleys with a barrier of under 15 meV between them count as one.", "BoltzTraP2 interpolated the bands from 663 k-points that symmetry leaves distinct, and misses further points in and around the overlap by about 16 meV.", "If the real crystal has a gap, even HSE06 may leave it too narrow or closed, since the structure was relaxed without one, which can move the bonds that set it.", "The undoped values hang on the overlap, and the coefficient above all on the assumption that electrons and holes have the same relaxation time.", "The highest power factor is sought among the dopings of 10¹⁷ to 10²¹ per cm³ that give the coefficient the carriers' own sign, and leave the Fermi level within 0.5 eV of the overlap. At 300, 600 and 900 K it is still rising at one of those limits. At 300, 600 and 900 K its coefficient is under 100 μV/K in size, so the carriers' own conduction of heat would leave a poor thermoelectric."]}, "run_times": {"this_property": ["r²SCAN+SOC single point with band energies, 3 runs (4 atoms, 1,200 k-points): from 10 s (bands at 156 k-points) to 11 s (bands at 255 k-points) on 16 vCPUs (AMD EPYC), summing to 32 s.", "BoltzTraP2, band interpolation and Boltzmann transport (4 atoms, 7 bands, 663 irreducible k-points): 14 s on 4 vCPUs (Intel Xeon).", "BoltzTraP2, band interpolation and search for valleys (4 atoms, 7 bands, 663 irreducible k-points): 9 s on 4 vCPUs (Intel Xeon).", "Together these used 10 vCPU-minutes."]}}